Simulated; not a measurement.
{"formula": "Ti5Rh4Cu", "space_group": "P4/mmm", "property": "magnetic ground state among collinear orders", "method": {"name": "r²SCAN", "program": "dft", "known_error": "On metals with no moment on V to Ni or in an f shell in our tests, it told rightly whether a magnet has a net moment or is an antiferromagnet in 4 of 7, gave moments to 7 of 18 that have no magnetic order, and made weak magnets' moments several times too large. Its competing phases and elements may have used any of our builds. Put on one zero, their energies agreed within 0.13 meV per atom in nine of ten, but about one magnetic run in fifty ended in another state."}, "notes": ["The moments are spins alone, and a site's is that within a sphere whose radius is about 0.4 of its atom's shortest bond.", "A label such as Ti2 counts that element's sites, in the structure's order."], "caution": "Some of these results are doubtful; see the notes after them.", "values": {"magnetic_order": "antiferromagnetic", "kind_of_order_is_decided_in_this_method": true, "net_moment_μB_per_formula_unit": 0.0, "site_moments_μB": {"Ti2": [0.04, -0.04], "Ti3": [0.34, -0.34]}, "list_of_orders": [{"order": "the ground state's order (spins opposed in all of the Ti3–Ti3 pairs at 3.00 Å)", "energy_meV_per_magnetic_atom": -2.6}, {"order": "no moments", "energy_meV_per_magnetic_atom": 0}]}, "structure": {"cell": {"a": 3.081, "c": 15.452}, "sites": [["Ti", "1a", 0, 0, 0], ["Ti", "2g", 0, 0, 0.2004], ["Ti", "2g", 0, 0, 0.4018], ["Rh", "2h", 0.5, 0.5, 0.099], ["Rh", "2h", 0.5, 0.5, 0.2976], ["Cu", "1d", 0.5, 0.5, 0.5]], "relaxed_in": "r²SCAN", "starting_structure": "a calculated one from the Alexandria database"}, "ground_state": {"method": "r²SCAN", "program": "dft", "energy_above_hull_meV_per_atom": 50}, "notes_on_the_results": {"notes": ["By their coarse meshes of k-points, the list's energies can be several meV off.", "In a separate calculation of its elastic constants at 0 K, a strain lowered the structure's energy, so it came out mechanically unstable. These values are for it undistorted.", "Spins are opposed in all of the Ti3–Ti3 pairs at 3.04 Å and in none at 3.08 Å. The spins form alternating (001) layers, 3.0 to 12.4 Å apart. DFT often gives a metal weak moments that the real one lacks, so this one's may not be real.", "This is the lowest state found from 14 collinear starts. The list's distances and energies, per magnetic atom, are from rougher runs with fewer k-points, on the structure relaxed from parallel spins. With the two compared states relaxed and with the full k-points, this state lies 4.9 meV per magnetic atom below the state without moments. The atoms that count as magnetic here are 2/5 of the Ti."]}}